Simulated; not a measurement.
{"formula": "K3AuPb4", "space_group": "Pmmn", "property": "electric field gradients and quadrupole couplings", "method": {"name": "r²SCAN", "program": "dft", "known_error": "These runs use's own PAW data, which differ from the ground state's."}, "notes": ["The gradients are for atoms at rest. Vzz is the tensor's principal value of largest size. A coupling is the size of eQVzz/h, for the isotope's tabulated quadrupole moment Q (Stone, IAEA, INDC(NDS)-0833, 2021). A site's number counts its element's sites in the structure's order.", "Spin–orbit coupling is left out, which can move the gradients at and beside Au and Pb. In our tests it moved some heavy elements' by next to nothing, and Bi's in Bi₂Se₃ by over half.", "We haven't compared a gradient at Pb1 and Pb2 with measurement, so the known error doesn't cover it.", "The remaining notes are on the crystal's structure and ground state.", "Without spin–orbit coupling, the gap in r²SCAN of a compound of Pb, Bi or Po can be far wider than the real one, as it is in PbTe and Bi₂Te₃."], "caution": "Some of these results are doubtful; see the notes after them.", "values": {"sites": {"K1": {"Vzz_1e21_V_per_m2": 2.13, "asymmetry": 0.9, "isotope": "39K", "quadrupole_coupling_size_MHz": 3.11, "highest_NQR_line_MHz": 1.75}, "K2": {"Vzz_1e21_V_per_m2": -1.56, "asymmetry": 0.45, "isotope": "39K", "quadrupole_coupling_size_MHz": 2.27, "highest_NQR_line_MHz": 1.17}, "Au": {"Vzz_1e21_V_per_m2": -38.2, "asymmetry": 0.16, "Vzz_axis": "along c", "isotope": "197Au", "quadrupole_coupling_size_MHz": 506, "highest_NQR_line_MHz": 254}, "Pb1": {"Vzz_1e21_V_per_m2": 19.5, "asymmetry": 0.26}, "Pb2": {"Vzz_1e21_V_per_m2": 22.8, "asymmetry": 0.37}}}, "structure": {"origin_choice": 2, "cell": {"a": 6.978, "b": 12.757, "c": 6.842}, "sites": [["K", "2a", 0.25, 0.25, 0.057], ["K", "4e", 0.25, -0.001, 0.6725], ["Au", "2b", 0.25, 0.75, 0.8158], ["Pb", "4e", 0.25, 0.622, 0.1659], ["Pb", "4f", 0.5136, 0.25, 0.5364]], "relaxed_in": "r²SCAN", "starting_structure": "a calculated one, made by putting other elements into a structure from the Materials Project or the Crystallography Open Database and relaxing it with the learned potential PET-OMat"}, "ground_state": {"method": "r²SCAN", "program": "dft", "energy_above_hull_meV_per_atom": 0, "magnetic_order": "none"}, "notes_on_the_results": {"notes": ["By Löwdin's projections in the DFT code, Au's d orbitals hold 9.76 electrons, and dxy + dx²−y² − (dxz + dyz)/2 − dz² is +0.09, with z along the axis of Vzz. These counts move charge from anions to cations, so they compare only between sites with like neighbours, and to about 0.03 electron. A positive imbalance makes Vzz more positive, but uneven p orbitals, which aren't counted, often outweigh it.", "The gradient at Au is less sure than the known error says. Those of linear gold(I) were 11 to 38% too small, and those of square-planar gold(III) up to 1.9 mm/s off, most of all where the measured one is near zero.", "Where the asymmetry is near 1, Vzz's sign and axis say little."]}, "run_times": {"this_property": ["r²SCAN single point with electric field gradients (16 atoms, 64 k-points): 45 s on 4 vCPUs (Intel Xeon).", "r²SCAN single point (16 atoms, 64 k-points): 68 s on 4 vCPUs (Intel Xeon).", "Together these used 7.5 vCPU-minutes."]}}